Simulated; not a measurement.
{"formula": "Nb9O21(PO4)", "space_group": "I-4", "property": "point defect", "of": {"defect": "Cl on O's site", "site": ["O", "8g", 0.1753, 0.7799, 0.0175]}, "method": {"name": "r²SCAN supercell at one k-point, searched from several starting structures in PBEsol, relaxed in VASP, given its energies by single points in our DFT code, corrected for its size, and set against HSE06's band edges", "program": "VASP 6.6.1 for the supercells' structures, with our DFT code for their energies, our DFT code for the band edges and the permittivity, and pydefect 0.10.1 for the correction", "known_error": "Twenty donors' levels were 0.15 eV from measured ones on average, but the seven deeper than 0.1 eV were 0.4 off and the worst 1.4; formation energies were 0.5 eV off for Schottky and Frenkel pairs, nearly all in halides, and a like calculation of neutral oxygen vacancies was 0.8 eV off. All those tests but the oxygen vacancies' had VASP's energies for the supercells, and not our DFT code's. The cells weren't relaxed again in our DFT code, which would usually change the energies only slightly."}, "notes": ["Only the nearest neighbours are listed, so longer bonds may be left out. In such a compound of Nb, HSE06's gap may be too wide as well as too narrow, and the levels' depths err with it. The edges' error also passes into the formation energies of charged states, and of those with a shallow or localised carrier.", "The remaining notes are on the crystal's structure and ground state.", "The gap in r²SCAN is typically 20 to 30% too narrow, by our tests."], "caution": "Some of these results are doubtful; see the notes after them.", "values": {"host_band_gap_eV": 3.69, "stable_charges": [1, 0], "further_charges_may_be_stable": true, "transition_levels": [{"charges": "+1/0", "above_valence_band_eV": null, "below_conduction_band_eV": null}], "formation_energy_with_fermi_level_at_valence_band_top_eV": {"+1": -2.26, "0": null}, "formation_energy_with_fermi_level_in_mid_gap_eV": -0.42, "growth_for_these_energies": {"favours_the_defect": "most", "chemical_potentials_from_elements_at_0_K_eV": {"Cl": -1.58, "O": -3.33}, "in_equilibrium_with": ["solid NbO(PO₄) from the Materials Project", "solid NbP from the Materials Project", "solid NbOCl₂ from the Materials Project"]}}, "structure": {"cell": {"a": 15.671, "c": 3.823}, "sites": [["Nb", "2a", 0, 0, 0], ["Nb", "8g", 0.1093, 0.2181, -0.0068], ["Nb", "8g", 0.1131, 0.6709, -0.0036], ["P", "2c", 0, 0.5, 0.25], ["O", "2b", 0, 0, 0.5], ["O", "8g", 0.0106, 0.7198, -0.0097], ["O", "8g", 0.0508, 0.4352, 0.469], ["O", "8g", 0.053, 0.116, -0.0023], ["O", "8g", 0.1128, 0.252, 0.4912], ["O", "8g", 0.1554, 0.3553, -0.0095], ["O", "8g", 0.1753, 0.7799, 0.0175]], "relaxed_in": "r²SCAN", "starting_structure": "a measured one from the Crystallography Open Database"}, "ground_state": {"method": "r²SCAN", "program": "our DFT code", "energy_above_hull_meV_per_atom": 0, "magnetic_order": "none"}, "notes_on_the_results": {"notes": ["By its imaginary polar vibration the perfect crystal would distort at 0 K, and these numbers are for the undistorted form.", "Charges from +1 to −1 were calculated, in a supercell of 105 atoms whose images lie 11.5 Å apart. There, at one mean-value k-point, away from Γ, VASP relaxed twelve defect structures with PBEsol, and then, with r²SCAN, the best at each charge that the defect held. A relaxation stops, often at its first step in the second functional, once it is predicted to gain under 4 meV more in the first or 8 meV in the second, and that gain is counted. One that runs out of steps may have up to 50 meV left. The size correction (after Kumagai and Oba) uses a static permittivity taken as 49 to over 200 by axis. In our DFT code's perturbation theory with r²SCAN a polar vibration is imaginary, at 150i cm⁻¹, so the crystal has no static permittivity of its own, and that vibration is taken as real and very soft. Of three sites it is on the one that is lowest at a charge of +1, by 0.17 and 0.60 eV in PBEsol. Its other charges were started only there, and on another site its levels may differ. Of the seven sites that O has, only three were calculated.", "Aligned by the mean electrostatic potential, HSE06's valence-band top lies 0.72 eV below r²SCAN's, and its conduction-band bottom 0.31 eV above r²SCAN's, whose gap is 2.65 eV with the supercell's settings. Unless it is said below, a deep level stays put while those edges move, so its depth changes by that edge's shift.", "The formation energies and levels are from single points in our DFT code with r²SCAN, at the same k-point, on the structures that VASP relaxed: the perfect cell's and the defect's at a charge of +1. The elements' energies are our DFT code's too, as the chemical potentials are. The structures, the spins, the orbitals that decide which states count, the trapped electron's binding and the band masses are VASP's. So are r²SCAN's own gap and band edges above.", "The level (+1/0) isn't settled: at a charge of 0, the search for a trapped electron found only one that has at most a quarter of its orbital on any one atom, and whose depth this method can't give. Such a carrier can still be a small polaron that one atom shares with its neighbours. By r²SCAN or r²SCAN+rVV10, with the self-interaction taken out, most that we examined had over two thirds of their orbital on seven atoms. It isn't known whether the defect can turn negative.", "At a charge of +1, it has 2 Nb at 2.42 to 2.46 Å and 4 O at 2.76 to 2.83 Å, where O had 2 Nb at 1.86 to 1.97 Å and 4 O at 2.75 to 2.79 Å, and lies 0.7 Å off the site.", "At a charge of −1 the extra electrons spread widely from each of the search's usual starting structures that settled in PBEsol, whose conduction band lies too low. A DX centre isn't ruled out.", "These further numbers aren't settled. At a charge of 0 the search for a trapped electron found one that is bound by 0.31 eV, but only 23% of it lies on its leading atom. The distortion that traps the electron costs 0.41 eV, so that its light would peak at 2.97 eV.", "These numbers aren't settled, and are only for information. With the Fermi level at the valence-band top, the formation energy came out at 1.42 eV or less at a charge of 0. A bound isn't a run's energy, but that of the next charge with a weakly bound carrier added.", "Cl₂ and O₂ are taken as no richer than at 1000 K and 1 bar, and all else is at 0 K. With the Fermi level less than 2.26 eV above the valence-band top its energy is below zero, so it would form until it had pushed the Fermi level back. The supercell's shape and volume were held, and the strain around this Cl reaches its images, so the formation energies may be too high or too low.", "Another form of this crystal is 1 meV per atom lower, so this one may be unstable to a distortion that this supercell can't hold."]}, "run_times": {"this_property": ["Our DFT code, r²SCAN single point (35 atoms, 24 k-points): 21 s on 4 vCPUs (AMD EPYC).", "Our DFT code, HSE06 single point with band energies (35 atoms, 24 k-points, bands at 4 k-points): 5.2 min on 16 vCPUs (AMD EPYC).", "Our DFT code, r²SCAN single point with band energies (35 atoms, 40 k-points, bands at 4 k-points): 15 s on 16 vCPUs (AMD EPYC).", "Our DFT code, r²SCAN DFPT Γ-point phonons, permittivity and Born charges with their ground state (35 atoms, 40 k-points, further k-points of its own for the field's response): 3.6 min on 16 vCPUs (AMD EPYC).", "pydefect, finite-size charge corrections, 14 runs: 2 to 4 s each on 4 vCPUs (AMD EPYC), summing to 47 s.", "Our DFT code, r²SCAN single point, 2 runs (105 atoms, 1 k-point): 40 s (charged cell) and 93 s on 4 vCPUs (Intel Xeon).", "Its runs, timed or not, include those on the perfect crystal, and any on an element, but not those behind its hull of competing phases."]}}